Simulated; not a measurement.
{"formula": "Ba4NTe2", "space_group": "I4/mmm", "property": "plasma frequency and Fermi velocity", "method": {"name": "r²SCAN+rVV10", "program": "The DFT code and BoltzTraP2 26.3.1", "known_error": "In our tests on 28 metals, its plasma frequencies missed the measured ones by 13% in the median and were mostly too high, most of all in the magnets Fe and FeSn, at 1.7 and 2.6 times the measured."}, "notes": ["BoltzTraP2 interpolated the bands from 87 irreducible k-points. The sums over the Fermi surface are at 300 K, without spin–orbit coupling. The plasma frequency is Drude's, unscreened. All electrons are taken to have one mean free path λ, which isn't calculated. Correlations that make electrons heavier are left out."], "structure": {"cell": {"a": 5.403, "c": 17.432}, "sites": [["Ba", "4c", 0, 0.5, 0], ["Ba", "4e", 0, 0, 0.1585], ["N", "2a", 0, 0, 0], ["Te", "4e", 0, 0, 0.3608]], "relaxed_in": "r²SCAN+rVV10", "starting_structure": "a calculated one from the Alexandria database"}, "values": {"plasma_frequency_eV": 2.37, "rms_fermi_velocity_1e5_m_per_s": 4.0, "resistivity_times_mean_free_path_1e-16_ohm_m2": 36.9, "lowest_plasma_frequency_eV": 1.45, "highest_plasma_frequency_eV": 2.71, "resistivity_times_mean_free_path_along_best_axis_1e-16_ohm_m2": 28.5, "resistivity_times_mean_free_path_along_worst_axis_1e-16_ohm_m2": 90.7}, "ground_state": {"method": "r²SCAN+rVV10", "program": "dft", "energy_above_hull_meV_per_atom": 89, "magnetic_order": "none"}, "notes_on_the_results": {"notes": ["The plasma frequency is 2.71 eV in the ab plane and 1.45 along c, with a root mean square of 2.37. On their own k-mesh, these sums have 0.49 states per eV and atom at the Fermi level.", "The resistivity times λ is 28.5 × 10⁻¹⁶ Ω m² in the ab plane and 90.7 along c, with a harmonic mean of 36.9."]}, "run_times": {"this_property": ["r²SCAN+rVV10 single point with band energies (7 atoms, 200 k-points, bands at 38 k-points): 19 s on 4 vCPUs (Intel Xeon).", "r²SCAN+rVV10 single point with band energies, 2 runs (7 atoms, 200 k-points): 8 s (bands at 87 k-points) and 23 s (bands at 320 k-points) on 16 vCPUs (Intel Xeon).", "BoltzTraP2, band interpolation and Boltzmann transport, 2 runs (7 atoms, 7 bands): 3 s (38 irreducible k-points) and 3 s (87 irreducible k-points) on 4 vCPUs (AMD EPYC).", "Together these used 9.9 vCPU-minutes."]}}